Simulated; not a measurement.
{"formula": "PtAuInTe3", "space_group": "Cmcm", "property": "orbital make-up of the electronic states", "method": {"name": "r²SCAN+rVV10, with Löwdin's projections of the states", "program": "our DFT code", "known_error": "In our tests on 61 crystals, our DFT code and VASP agreed within 0.05 eV on a centre and 1 point on a share nine times in ten, but another choice of orbitals often changes a share by 10 to 60% of itself, and typically moves a centre by 0.1 eV, or by 0.3 for an early metal's d and 0.7 for a metal's p."}, "notes": ["Our DFT code projects the states on free atoms' orbitals, made orthogonal by Löwdin's method, and our own script averages over energy, so counts and shares are approximate.", "A shell's centre is the mean energy of the middle 80% of its filled states, over all its element's atoms, and its marks are the means around their 10% and 90% points. Its count includes its share of the bonds, so a formally empty shell has one too.", "Energies are from the Fermi level, and states are counted down to −12 eV, or −17 for In 5s, In 5p, Te 5s and Te 5p. A shell may have gaps between its marks, so its centre is a mean and needn't be a level. Weight in a distant band can pull a mark far out, and the centre too.", "Densities of states are of both spins, and are converged to about 5%, except beside narrow peaks and in dips. Those at the Fermi level are averaged over about 0.1 eV, so beside a steep edge they take in its tail.", "The rest of the states lies in shells that aren't named, such as most elements' outer s, or in no orbital, as between the atoms. Most metals' empty p shells aren't projected on, so their neighbours' counts and shares take in part of that weight."], "values": {"filled_shells": {"Pt 5d": {"electrons_per_atom": 8.9, "centre_eV": -3.68, "lower_mark_eV": -5.6, "upper_mark_eV": -1.9}, "Au 5d": {"electrons_per_atom": 9.6, "centre_eV": -4.81, "lower_mark_eV": -5.9, "upper_mark_eV": -3.4}, "In 5s": {"electrons_per_atom": 1.5, "centre_eV": -5.05, "lower_mark_eV": -8.3, "upper_mark_eV": -1.0}, "In 5p": {"electrons_per_atom": 1.7, "centre_eV": null, "lower_mark_eV": null, "upper_mark_eV": -0.8}, "Te 5s": {"electrons_per_atom": 1.8, "centre_eV": -11.7, "lower_mark_eV": -13.0, "upper_mark_eV": -6.4}, "Te 5p": {"electrons_per_atom": 4.2, "centre_eV": -3.51, "lower_mark_eV": -6.4, "upper_mark_eV": -0.8}}, "states_at_the_fermi_level_per_eV_per_atom": 0.33, "mean_states_per_eV_per_atom_in_ranges_from_the_fermi_level": {"−1.5 to 0 eV": 0.47, "−0.3 to 0 eV": 0.35, "0 to 0.3 eV": 0.35, "0 to 1.5 eV": 0.38}, "shares_at_the_fermi_level_percent": {"Te 5p": 52, "Pt 5d": 12, "In 5p": 10, "In 5s": 8, "Au 5d": 7, "Te 5s": 4, "the rest": 7}, "states_at_the_fermi_level_per_eV_per_atom_of_its_element": {"Pt 5d": 0.24, "Au 5d": 0.13, "In 5s": 0.16, "In 5p": 0.2, "Te 5s": 0.025, "Te 5p": 0.34}}, "structure": {"cell": {"a": 4.057, "b": 12.733, "c": 11.588}, "sites": [["Pt", "4a", 0, 0, 0], ["Au", "4c", 0, 0.3419, 0.25], ["In", "4c", 0, 0.6912, 0.25], ["Te", "4c", 0, 0.0142, 0.25], ["Te", "8f", 0, 0.3642, 0.0146]], "relaxed_in": "r²SCAN+rVV10", "starting_structure": "a calculated one from the Open Quantum Materials Database"}, "ground_state": {"method": "r²SCAN+rVV10", "program": "our DFT code", "energy_above_hull_meV_per_atom": 76, "magnetic_order": "none"}, "notes_on_the_results": {"notes": ["Part of In 5p lies far down, among the s bands, which pull its lower mark down to −12.1 eV, and can pull its centre too, which comes out at −4.60 eV, so neither is given as a value.", "Within 1.5 eV of the Fermi level the density of states, per eV and atom and averaged over about 0.1 eV, is highest (0.56) at −0.80 eV. Within 1.5 eV of the Fermi level it is lowest (0.32) at +0.05 eV.", "These states are calculated without spin–orbit coupling, which would split Au 5d, In 5p, Pt 5d and Te 5p."]}, "run_times": {"this_property": ["Our DFT code, r²SCAN+rVV10 single point with density of states (12 atoms, 243 k-points, 1,734-point k-mesh for the density of states): 62 s on 16 vCPUs (Intel Xeon)."]}}